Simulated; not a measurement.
{"formula": "TbAgSn", "space_group": "P6_3mc", "property": "Bader charges", "method": {"name": "r²SCAN, with Bader's analysis of the density", "program": "our DFT code", "known_error": "In our tests on ten compounds of lanthanides with 4f in the core, our DFT code's charge on the lanthanide was 0.03 to 0.08 e higher than VASP's, and no other element's differed by more."}, "notes": ["A Bader charge is not an oxidation state: in a salt it's usually smaller, and in an alloy it also counts how the atoms share the space.", "Our own script averages the atoms' charges, and gives any maximum of the density on a bond between two like atoms of a non-metal or metalloid to those atoms.", "Electrons between the atoms, as in an electride, count as an atom's unless the density has a maximum there.", "The values leave out spin–orbit coupling.", "The remaining notes are on the crystal's structure and ground state.", "Tb is calculated as trivalent, with its 4f electrons held in the core, so their moment and levels are left out. Its PAW file is pslibrary's, regenerated with an added f projector that was set by agreement with VASP.", "The ground state's values with spin–orbit coupling are our DFT code's without it, plus the changes that VASP finds in r²SCAN, since our DFT code can't add it with our PAW files that hold 4f electrons in the core."], "values": {"mean_charges_e": {"Tb": 1.54, "Ag": -0.76, "Sn": -0.78}, "mean_basin_volumes_Å3": {"Tb": 18.6, "Ag": 23.6, "Sn": 29.2}}, "structure": {"cell": {"a": 4.707, "c": 7.444}, "sites": [["Tb", "2a", 0, 0, 0], ["Ag", "2b", "1/3", "2/3", 0.1846], ["Sn", "2b", "1/3", "2/3", 0.78]], "relaxed_in": "r²SCAN", "starting_structure": "a calculated one from the Materials Project"}, "ground_state": {"method": "r²SCAN", "program": "our DFT code", "energy_above_hull_meV_per_atom": 0, "magnetic_order_without_4f_moments": "none"}, "run_times": {"this_property": ["Our DFT code, r²SCAN single point with Bader charges (6 atoms, 847 k-points): 26 s on 4 vCPUs (AMD EPYC)."]}}